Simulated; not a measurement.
{"formula": "FeAuAl2", "space_group": "P4/mmm", "property": "plasma frequency and Fermi velocity", "method": {"name": "r²SCAN", "program": "The DFT code and BoltzTraP2 26.3.1", "known_error": "In our tests on 28 metals, its plasma frequencies missed the measured ones by 13% in the median and were mostly too high, most of all in the magnets Fe and FeSn, at 1.7 and 2.6 times the measured."}, "notes": ["BoltzTraP2 interpolated the bands from 405 irreducible k-points. The sums over the Fermi surface are at 300 K, without spin–orbit coupling. The plasma frequency is Drude's, unscreened. All electrons are taken to have one mean free path λ, which isn't calculated. Correlations that make electrons heavier are left out.", "These are the figures of the magnetic order that is given, and can change much with that order.", "The remaining notes are on the crystal's structure and ground state.", "r²SCAN puts the magnetic metals Cr, Fe and Co too low in energy beside many of their compounds, so one that has been made can seem unstable, most of all where that element is among its competing phases.", "r²SCAN can give a metal moments that are too large, or that the real one lacks, and can choose the wrong order."], "values": {"plasma_frequency_eV": 3.94, "rms_fermi_velocity_1e5_m_per_s": 4.69, "resistivity_times_mean_free_path_1e-16_ohm_m2": 16.3, "lowest_plasma_frequency_eV": 3.84, "highest_plasma_frequency_eV": 3.99, "resistivity_times_mean_free_path_along_best_axis_1e-16_ohm_m2": 15.4, "resistivity_times_mean_free_path_along_worst_axis_1e-16_ohm_m2": 18.3}, "structure": {"cell": {"a": 4.145, "c": 3.311}, "sites": [["Fe", "1a", 0, 0, 0], ["Au", "1c", 0.5, 0.5, 0], ["Al", "2e", 0, 0.5, 0.5]], "relaxed_in": "r²SCAN", "starting_structure": "a calculated one from the Alexandria database"}, "ground_state": {"method": "r²SCAN", "program": "dft", "energy_above_hull_meV_per_atom": 91, "magnetic_order": "antiferromagnetic"}, "notes_on_the_results": {"notes": ["The plasma frequency is 3.99 eV in the ab plane and 3.84 along c, with a root mean square of 3.94. On their own k-mesh, these sums have 0.39 states per eV and atom at the Fermi level.", "The resistivity times λ is 15.4 × 10⁻¹⁶ Ω m² in the ab plane and 18.3 along c, with a harmonic mean of 16.3."]}, "run_times": {"this_property": ["r²SCAN single point with band energies, 5 runs (8 atoms, 720 k-points, spin-polarised): from 11 s (bands at 75 k-points) to 38 s (bands at 320 k-points) on 16 vCPUs (Intel Xeon), summing to 1.9 min.", "BoltzTraP2, band interpolation and Boltzmann transport, 3 runs (8 atoms, 6 bands): from 6 s (75 irreducible k-points) to 7 s (405 irreducible k-points) on 4 vCPUs (AMD EPYC), summing to 20 s.", "Together these used 31 vCPU-minutes."]}}